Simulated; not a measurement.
{"formula": "PbO2", "space_group": "I4_1/amd", "property": "lattice thermal conductivity", "of": {"temperature_K": 600}, "method": {"name": "the phonons' Boltzmann equation with three-phonon, four-phonon and isotope scattering, and wave-like tunnelling between branches, on forces from r²SCAN", "program": "The DFT code, phono3py 4.13 and FourPhonon 1.3, with our own scripts for the force constants", "known_error": "In our tests near 300 K, some in PBEsol, crystals that were too anharmonic for this method or had imaginary modes came out at 0.3 to 4 times the measured value."}, "notes": ["Wavevectors q are in the reciprocal axes of the conventional cell.", "The vibrations are calculated without spin–orbit coupling, which can shift them with such heavy atoms."], "caution": "Some of these results are doubtful; see the notes after them.", "structure": {"origin_choice": 2, "cell": {"a": 4.229, "c": 10.743}, "sites": [["Pb", "4a", 0, 0.75, 0.125], ["O", "8e", 0, 0.25, 0.0771]], "relaxed_in": "r²SCAN", "starting_structure": "a calculated one from the Open Quantum Materials Database"}, "values": {"conductivity_W_per_m_K": null}, "ground_state": {"method": "r²SCAN", "program": "dft", "energy_above_hull_meV_per_atom": 76, "magnetic_order": "none"}, "notes_on_the_results": {"notes": ["The conductivity isn't settled, since at 600 K the calculated widths of its phonons are on average 8.8% of their frequencies, and we trust this perturbation theory only up to 8%. Without four-phonon scattering, whose calculated rates are unsure once they are so high, the mean width would be 5.3%. The fitted force constants give no imaginary phonon.", "The solution itself came to 2.21 W/(m K), as a mean over directions. That and the figures below may be far off, and count as no values. In our tests, crystals that were too anharmonic mostly came out at 0.4 to 0.9 times their measured conductivities, but CuI at 4 times. The force constants were fitted to the forces in 108 randomly displaced supercells, without the long-range forces of Born charges, for which the crystal's gap in r²SCAN is too narrow.", "By direction, the solution came to 2.61 W/(m K) in the plane of a and b, and 1.40 along c.", "The heat capacity is 2.44 MJ/(m³ K). In displacements as large as classical thermal motion's, the cubic forces are 23% of the harmonic ones. The strongest bonds set that figure, which says little of a loosely held atom. Over all the modes, most of which carry little heat, the phonons' widths are on average 8.8% of their frequencies, and would be 5.3% without four-phonon scattering. Four-phonon collisions make 28% of the scattering of those that carry the heat.", "Half of the heat is carried by phonons below 60 cm⁻¹, and nine tenths below 395, in a spectrum that reaches 631 and whose widest gap runs from 237 to 335. Half is carried by free paths of over 5.1 nm, in modes that hold 4.3% of the heat capacity. Half is carried by phonons that are faster than 2.1 km/s, and half by those that live longer than 2.2 ps. These medians follow whichever modes still carry the heat, so more scattering can raise them.", "By frequency, in steps of 50 cm⁻¹ from zero, the shares of the heat are 38, 27, 13, 5, 2, 0, 0, 5 and 6%, with 4% above 450. By branch, counted from the lowest at each wavevector, the first 6 carry 24, 24, 17, 5, 5 and 3%, and the other 12 together 23%.", "These are the 8 modes with the largest shares of the heat on this mesh of 2,250 wavevectors, each with its number of equivalent wavevectors, its frequency, speed and lifetime, and their joint share: branch 3 at q = (0, 0, 1/5), ×2, 25 cm⁻¹, 4.0 km/s, 23 ps, 1.7%; branch 2 at q = (1/15, 0, 0), ×4, 9 cm⁻¹, 1.8 km/s, 56 ps, 1.4%; branch 3 at q = (1/15, 0, 1/5), ×8, 32 cm⁻¹, 3.9 km/s, 5.7 ps, 1.2%; branch 2 at q = (2/15, 1/15, 1/5), ×16, 30 cm⁻¹, 2.7 km/s, 7.5 ps, 1.1%; branch 1 at q = (1/15, 1/15, 0), ×4, 12 cm⁻¹, 1.8 km/s, 51 ps, 1.0%; branch 3 at q = (1/15, 0, 2/5), ×8, 53 cm⁻¹, 3.8 km/s, 5.9 ps, 0.9%; branch 1 at q = (1/15, 0, 0), ×4, 8 cm⁻¹, 1.6 km/s, 48 ps, 0.9%; branch 1 at q = (2/15, 1/15, 0), ×8, 21 cm⁻¹, 2.0 km/s, 20 ps, 0.8%. The modes nearest Γ also stand for the longer waves that the mesh misses, so their shares, and those of the lowest frequencies, depend on the mesh. The four-phonon rates are sampled at random, so the lifetime and share of a mode that is scattered mostly that way can be far off.", "It would be 44% higher without four-phonon scattering, the same with one isotope of each element, and 2% lower by relaxation times, which treat every collision as resisting the flow. Tunnelling between modes gives 17% of it, or 0.38 W/(m K), which is left out of the shares of the heat above. Our own correction for the longest sound waves, which phono3py's mesh samples poorly, gives 4% of the conductivity. In grains of 100 nm, whose walls scatter every phonon, it is 2.04 W/(m K), or 92% as much. That includes 0.38 W/(m K) of tunnelling, which was calculated again with the walls' scattering added to the modes' widths. Of the heat in those grains, tunnelling aside, half is carried below 67 cm⁻¹ and nine tenths below 405, and the lowest three branches carry 62%. With tunnelling, the conductivity within such a grain is 2.42 W/(m K) along a, 2.42 along b and 1.26 along c. Tunnelling isn't calculated again for the mean values without four-phonon scattering and with one isotope of each element, but is held at 0.38 W/(m K).", "By the fitted force constants, the lowest optical mode at Γ is 91 cm⁻¹, moving the atoms mostly perpendicular to c, with 87% of its kinetic energy on Pb and 13% on O; and the lowest mode of the waves that double the cell, at the zone-boundary point q = (0, 0, 1), is 28 cm⁻¹, moving the atoms mostly perpendicular to c, with 88% of its kinetic energy on Pb and 12% on O. Under 40 cm⁻¹ the fit can be off by tens of cm⁻¹, and can hide a weak instability. A mode can be low because its atoms are heavy, so these shares needn't show which atom is held most loosely.", "At 600 K its phonons are strongly damped. Heat then also shifts their frequencies, which is left out, and can change the value by a third or more.", "A separate calculation of its harmonic spectrum, by frozen waves, found no imaginary mode at its own wavevectors.", "The remaining notes are on the crystal's structure and ground state.", "The crystal lies 76 meV per atom above another structure of this formula, a measured one (COD 9014175) in space group P4_2/mnm.", "In r²SCAN, a gap as narrow as this crystal's is often half the real one, or less."]}, "run_times": {"this_property": ["Drawing of randomly displaced supercells: 1 s on 4 vCPUs (AMD EPYC).", "r²SCAN single point, 86 runs: from 6 s (24 atoms, 36 k-points) to 36 s (30 atoms, 96 k-points) on 16 vCPUs, summing to 20 min.", "r²SCAN single point, 26 runs: from 16 s (18 atoms, 48 k-points) to 29 s (18 atoms, 54 k-points) on 4 vCPUs (Intel Xeon), summing to 10 min.", "phono3py and FourPhonon, phonon Boltzmann transport with three-phonon scattering and randomly sampled four-phonon processes, after a fit of force constants to given forces (6 atoms, 2,250 three-phonon q-points): 3.2 min on 16 vCPUs (AMD EPYC).", "Together these used 6.8 vCPU-hours."]}}